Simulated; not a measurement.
{"formula": "Li2CaUSe4", "space_group": "P2/m", "property": "band gap", "method": {"name": "HSE06, without phonons or spin–orbit coupling", "program": "dft", "known_error": "We have no test on such magnets, and in our tests on four magnetic dioxides of actinides HSE06 missed the measured gap by 0.3 eV on average."}, "notes": ["Whether the gap is direct is judged in the zone of the magnetic cell, which is twice as large as the crystal's primitive cell and folds its bands.", "HSE06 with spin–orbit coupling isn't set up here for magnets.", "Spin–orbit coupling, which is left out, splits a partly filled f shell, and may change this gap markedly.", "The remaining notes are on the crystal's structure and ground state.", "A partly filled 5f shell has several states in r²SCAN, and a calculation can end in one that is up to 0.1 eV per atom above the lowest, with another gap and another ranking of the magnetic orders.", "The ground state's moments on uranium are the spins alone, without the orbital moments that spin–orbit coupling brings. The real moments on uranium, and their order, may be quite different, or they may vanish.", "r²SCAN puts the filled 5f levels of uranium too high and the empty ones too low, so the real gap may be much wider than r²SCAN's.", "r²SCAN can choose the wrong magnetic order, or give one to a crystal that really has none."], "values": {"band_gap_eV": 2.28, "gap_type": "indirect", "least_direct_gap_eV": 2.51, "band_gap_with_spin_orbit_eV": null}, "structure": {"cell": {"a": 6.86, "b": 4.152, "c": 7.112, "beta": 109.73}, "sites": [["Li", "1a", 0, 0, 0], ["Li", "1f", 0, 0.5, 0.5], ["Ca", "1e", 0.5, 0.5, 0], ["U", "1g", 0.5, 0, 0.5], ["Se", "2m", 0.2495, 0, 0.7374], ["Se", "2n", 0.2448, 0.5, 0.256]], "relaxed_in": "r²SCAN", "starting_structure": "a calculated one from the Alexandria database"}, "ground_state": {"method": "r²SCAN", "program": "dft", "energy_above_hull_meV_per_atom": 17, "band_gap_eV": 0.47, "magnetic_order": "antiferromagnetic"}, "run_times": {"this_property": ["HSE06 single point with band energies, 2 runs (16 atoms, 18 k-points, bands at 7 k-points, spin-polarised): 16 to 32 min each on 16 vCPUs (Intel Xeon).", "PBEsol+U single point, 2 runs (16 atoms, 8 k-points, spin-polarised): 15 s to 3.1 min each on 4 vCPUs (Intel Xeon).", "PBEsol+U search for the lowest filling of the orbitals (16 atoms, 8 k-points, spin-polarised, light settings): 9.7 min on 4 vCPUs (Intel Xeon).", "Together these used 14 vCPU-hours."]}}